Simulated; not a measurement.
{"material": "amorphous SiO₂/largely crystalline HfO₂ with an oxide layer of 50% Mg and 50% W, at 3.6×10¹⁴ cations/cm²", "family": "thinner and thicker dipole layers between amorphous silica and largely crystalline hafnia", "design": {"dopant": "Mg", "codopant": "W", "share": 50, "cations": 4}, "added_cations_1e14_per_cm2": {"Mg": 1.81, "W": 1.81}, "method": "Learned potentials made this structure. NEP89 quenched the two films, and PET-MAD relaxed them, and then, with every mass set to 25 u, melted the middle of the stack at 5000 K, held it at 3200 K for 4.5 ps, cooled it to 1400 K in 9 ps and then to 100 K, and relaxed it. r²SCAN at 500 eV (PAW, Γ point, dipole correction) then relaxed it for up to 12 steps, towards 0.12 eV/Å. Atoms tagged 0 stayed where the potentials put them, and those tagged 2 moved as one body. The undoped stacks' and crystalline oxides' values were calculated beforehand in the DFT code, with the same PAW files. A threshold shift is the vacuum step of a blank, which is the same stack with a layer of HfO₂, less this stack's. The blank's layer has as many cations as this one. What HSE06 adds to the blank is taken from a blank with eight. No cell was tested for whether bonds still join the silica to the hafnia.", "check_against_measurements": "At this dose the method failed its check. With La, Al and Y, mean shifts from the blank were 0.165 V off, where predicting no shift gives 0.166, though the three came out in the measured order. From the stack with no layer, which wasn't the check's zero, they were 0.05 V off. The measured values were interpolated or scaled from other doses, and the other elements and quantities are unchecked at this one. Measured with Mg alone, in other stacks: −0.2 V (Ritzenthaler et al., ICICDT 2015) and −0.5 V (Sato et al., VLSI Symposium 2008), both at unknown doses. No measured shift was compared for W.", "limits": "There is no silicon channel, gate metal or fixed charge, and the layer was put at the interface by hand. The potentials have no explicit long-range electrostatics. PET-MAD's energies favour large dipoles more than r²SCAN's do, so it probably exaggerates differences between layers. The slab's free faces can set its gap. The melt's height is fixed by an assumed volume for each oxide, which the added thickness mostly repeats.", "note": "This is one small glass. Its step scatters from glass to glass by 0.6 to 1.2 V, depending on the layer, so only the mean of many is a prediction. A state's shares are as the DFT code divides it among the atoms, and another division would give other shares.", "zero_of_the_shifts": "The blank only adds HfO₂ to HfO₂, which should shift nothing, yet its vacuum step lies 0.21 ± 0.05 V from that of the stack with no layer, for an unknown cause. So the zero of these shifts is unsure by about that much, and those from the blank were mostly more negative than the measured ones.", "threshold_shift_of_all_cells_V": {"mean": -0.209, "standard_error": 0.069, "cells": 128, "mean_from_the_stack_with_no_layer": 0.004}, "r2SCAN": {"vacuum_step_hafnia_less_silica_eV": -0.696, "slab_gap_eV": 3.321, "highest_filled_state_shares": {"O": 0.95, "Si": 0.0, "Hf": 0.05, "Mg": 0.0, "W": 0.0}, "lowest_empty_state_shares": {"O": 0.39, "Si": 0.02, "Hf": 0.04, "Mg": 0.0, "W": 0.55}, "threshold_shift_V": -0.659, "largest_force_left_eV_per_angstrom": 0.092, "dopants": {"Mg": {"effective_coordination_number": 4.78, "oxygen_bond_angstrom": 2.062, "share_of_its_oxygens_on_Si": 0.5, "share_of_its_oxygens_on_Hf": 0.7}, "W": {"effective_coordination_number": 3.87, "oxygen_bond_angstrom": 1.814, "share_of_its_oxygens_on_Si": 0.22, "share_of_its_oxygens_on_Hf": 0.56}}, "Si_O_Si_bridges": 42, "oxygens_on_one_Si": 12, "O_O_bonds": 0}, "structure_from_the_learned_potentials": {"cell_angstrom": [10.5, 10.5, 28.0], "elements": "O O O O O O Si Si O Si Si O Si Si O O O Si O O O O O Si O Si O O O O O O Si O O Si Si Si O Si O O O O Si O O O Si O O Si Si Si O Si O O O Si O Si O O O Si O O O Si O O O Hf O Hf O O Hf O O O O O Hf Hf O O O O O O Hf O Hf O O O O Hf O O O O O O Hf Hf Hf Hf O O Hf O O O Hf Hf O O O Hf O O O Hf Hf Hf O Hf O O O Hf Hf O O Hf O O O O O Hf O Mg O W O O Mg O O W O O", "tags": "010010110101110000001111100001100101110110010101000011100010001111111111211221122212122212112112111122211112121122222122212122222121121112112111111111111111", "positions_angstrom": [[6.141, 8.973, 7.373], [3.179, 3.659, 15.691], [9.391, 1.949, 9.133], [10.166, 5.298, 6.327], [0.727, 7.651, 9.909], [6.963, 2.756, 8.486], [8.36, 3.204, 9.236], [3.45, 4.436, 14.285], [1.742, 6.793, 5.555], [4.325, 8.664, 10.562], [8.683, 5.002, 6.933], [8.816, 0.49, 11.181], [6.409, 4.137, 13.699], [6.036, 9.55, 12.734], [5.403, 3.307, 6.528], [3.148, 7.397, 7.732], [1.824, 9.548, 8.056], [3.17, 6.574, 6.328], [3.683, 3.306, 8.506], [4.172, 9.455, 9.123], [5.78, 8.942, 11.248], [8.724, 1.776, 13.541], [0.083, 3.728, 12.563], [3.549, 3.301, 10.152], [4.368, 7.063, 10.252], [0.199, 6.823, 6.078], [8.494, 9.266, 6.649], [4.538, 7.1, 5.599], [6.724, 8.22, 5.078], [4.129, 2.096, 11.082], [1.45, 0.52, 16.874], [7.877, 6.436, 6.712], [0.592, 8.653, 8.643], [1.966, 3.46, 10.518], [10.077, 9.801, 9.127], [9.035, 0.418, 9.604], [0.291, 6.915, 11.267], [4.206, 8.878, 14.945], [7.638, 0.006, 8.888], [8.002, 5.255, 11.334], [5.368, 8.57, 13.851], [3.407, 5.007, 6.579], [8.854, 4.558, 8.507], [8.002, 7.646, 15.632], [5.357, 8.448, 6.016], [7.625, 4.976, 12.918], [4.016, 9.436, 6.358], [7.57, 9.825, 13.11], [8.147, 7.855, 5.867], [7.968, 3.675, 6.248], [6.979, 1.038, 6.54], [7.304, 10.127, 7.361], [1.463, 4.154, 11.899], [5.255, 5.758, 9.975], [1.966, 0.55, 13.839], [4.506, 4.257, 7.495], [0.11, 7.644, 7.48], [5.345, 5.358, 8.408], [9.308, 6.246, 11.273], [3.329, 9.028, 7.807], [9.567, 7.525, 5.1], [6.842, 2.643, 6.876], [8.204, 3.75, 10.753], [10.148, 10.075, 13.223], [3.121, 8.768, 11.67], [8.78, 0.364, 12.794], [4.428, 4.572, 10.693], [5.236, 0.425, 12.689], [6.741, 5.948, 10.601], [4.817, 1.949, 12.567], [0.305, 8.144, 15.634], [2.676, 3.998, 12.925], [10.359, 3.578, 22.92], [4.952, 1.199, 18.879], [1.939, 8.131, 17.793], [10.357, 10.269, 21.395], [5.108, 9.151, 21.107], [3.524, 2.688, 19.471], [5.338, 6.59, 18.757], [5.107, 6.429, 20.908], [5.108, 3.899, 21.098], [6.855, 3.58, 22.917], [10.409, 2.25, 18.929], [8.607, 9.154, 21.102], [3.716, 3.826, 17.75], [6.857, 5.018, 21.388], [10.36, 6.385, 22.86], [10.355, 1.136, 22.872], [6.811, 0.387, 19.188], [1.606, 9.149, 21.103], [1.741, 3.365, 17.833], [9.861, 7.585, 17.959], [1.606, 7.677, 22.492], [3.36, 0.007, 19.299], [2.173, 7.242, 15.895], [8.608, 3.904, 21.106], [6.718, 7.809, 18.619], [8.327, 2.874, 17.797], [10.361, 5.204, 19.266], [6.949, 4.219, 17.226], [5.115, 1.178, 20.911], [8.607, 6.431, 20.905], [3.354, 8.825, 22.922], [4.108, 7.818, 16.165], [3.233, 5.569, 19.016], [0.728, 7.906, 12.484], [2.946, 1.391, 15.468], [1.607, 2.43, 22.496], [1.347, 6.512, 18.786], [5.107, 7.678, 22.495], [4.015, 2.274, 13.921], [9.014, 10.472, 17.103], [10.36, 5.016, 21.389], [3.358, 6.382, 22.864], [1.612, 6.426, 20.906], [10.356, 8.826, 22.919], [3.357, 10.263, 21.394], [0.182, 9.508, 17.398], [6.857, 6.386, 22.863], [6.858, 8.827, 22.92], [8.608, 1.184, 20.911], [1.862, 1.503, 18.775], [1.609, 3.897, 21.102], [10.299, 3.211, 15.723], [3.359, 3.576, 22.919], [3.358, 5.015, 21.389], [8.606, 7.681, 22.49], [5.109, 2.432, 22.493], [3.36, 1.134, 22.863], [8.702, 1.066, 18.692], [1.603, 1.177, 20.914], [6.818, 5.221, 19.171], [1.113, 5.762, 16.89], [6.858, 10.269, 21.396], [9.343, 3.592, 14.132], [10.472, 10.28, 19.256], [5.165, 5.31, 17.162], [8.608, 2.431, 22.497], [4.222, 10.396, 15.432], [5.659, 2.886, 17.903], [6.862, 1.136, 22.871], [3.647, 1.67, 17.301], [1.347, 0.184, 11.232], [10.288, 3.822, 17.65], [6.132, 2.912, 12.682], [2.655, 7.08, 12.757], [1.443, 5.777, 11.554], [1.405, 9.812, 12.68], [9.704, 5.693, 14.663], [5.017, 4.877, 14.006], [8.367, 6.741, 18.958], [2.744, 5.934, 14.417], [7.232, 3.847, 15.093], [9.432, 6.834, 16.027], [2.701, 8.547, 14.227], [8.716, 5.414, 17.152]]}, "structure_after_r2SCAN": {"cell_angstrom": [10.5, 10.5, 28.0], "elements": "O O O O O O Si Si O Si Si O Si Si O O O Si O O O O O Si O Si O O O O O O Si O O Si Si Si O Si O O O O Si O O O Si O O Si Si Si O Si O O O Si O Si O O O Si O O O Si O O O Hf O Hf O O Hf O O O O O Hf Hf O O O O O O Hf O Hf O O O O Hf O O O O O O Hf Hf Hf Hf O O Hf O O O Hf Hf O O O Hf O O O Hf Hf Hf O Hf O O O Hf Hf O O Hf O O O O O Hf O Mg O W O O Mg O O W O O", "tags": "010010110101110000001111100001100101110110010101000011100010001111111111211221122212122212112112111122211112121122222122212122222121121112112111111111111111", "positions_angstrom": [[6.141, 8.973, 7.373], [3.281, 3.684, 15.595], [9.391, 1.949, 9.133], [10.166, 5.298, 6.327], [0.791, 7.642, 9.883], [6.963, 2.756, 8.486], [8.363, 3.202, 9.237], [3.529, 4.439, 14.182], [1.742, 6.793, 5.555], [4.391, 8.671, 10.54], [8.683, 5.002, 6.933], [8.849, 0.483, 11.179], [6.486, 4.158, 13.609], [6.149, 9.53, 12.66], [5.403, 3.307, 6.528], [3.148, 7.397, 7.732], [1.824, 9.548, 8.056], [3.17, 6.574, 6.328], [3.683, 3.306, 8.506], [4.172, 9.455, 9.123], [5.865, 8.948, 11.166], [8.771, 1.707, 13.548], [0.061, 3.694, 12.462], [3.575, 3.278, 10.146], [4.388, 7.062, 10.268], [0.199, 6.823, 6.078], [8.494, 9.266, 6.649], [4.538, 7.1, 5.599], [6.724, 8.22, 5.078], [4.222, 2.074, 11.025], [1.563, 0.508, 16.717], [7.877, 6.436, 6.712], [0.592, 8.653, 8.643], [1.991, 3.388, 10.505], [10.077, 9.801, 9.127], [9.041, 0.417, 9.603], [0.346, 6.896, 11.234], [4.297, 8.903, 14.845], [7.638, 0.006, 8.888], [8.042, 5.284, 11.289], [5.427, 8.55, 13.736], [3.407, 5.007, 6.579], [8.854, 4.558, 8.507], [8.126, 7.636, 15.485], [5.357, 8.448, 6.016], [7.679, 5.043, 12.869], [4.016, 9.436, 6.358], [7.687, 9.717, 13.07], [8.147, 7.855, 5.867], [7.968, 3.675, 6.248], [6.979, 1.038, 6.54], [7.304, 10.127, 7.361], [1.467, 4.112, 11.86], [5.264, 5.748, 9.978], [2.102, 0.592, 13.674], [4.506, 4.257, 7.495], [0.11, 7.644, 7.48], [5.345, 5.358, 8.408], [9.345, 6.271, 11.202], [3.329, 9.028, 7.807], [9.567, 7.525, 5.1], [6.842, 2.643, 6.876], [8.225, 3.766, 10.74], [10.252, 10.053, 13.19], [3.2, 8.818, 11.646], [8.859, 0.308, 12.787], [4.418, 4.576, 10.694], [5.437, 0.45, 12.613], [6.761, 5.952, 10.562], [4.963, 1.954, 12.489], [0.418, 8.124, 15.499], [2.646, 3.93, 12.921], [10.466, 3.584, 22.773], [5.063, 1.192, 18.738], [2.047, 8.138, 17.669], [10.464, 10.274, 21.247], [5.214, 9.156, 20.96], [3.611, 2.67, 19.34], [5.442, 6.596, 18.613], [5.214, 6.434, 20.761], [5.215, 3.904, 20.951], [6.962, 3.584, 22.77], [10.51, 2.241, 18.807], [8.714, 9.159, 20.954], [3.815, 3.827, 17.641], [6.964, 5.022, 21.241], [10.467, 6.39, 22.712], [10.462, 1.14, 22.724], [6.924, 0.381, 19.049], [1.713, 9.154, 20.956], [1.843, 3.325, 17.683], [9.975, 7.577, 17.819], [1.713, 7.682, 22.344], [3.465, 0.001, 19.15], [2.294, 7.249, 15.793], [8.715, 3.909, 20.958], [6.826, 7.803, 18.456], [8.433, 2.861, 17.657], [10.478, 5.201, 19.124], [7.049, 4.216, 17.132], [5.222, 1.183, 20.763], [8.714, 6.436, 20.758], [3.461, 8.83, 22.774], [4.216, 7.851, 16.07], [3.341, 5.565, 18.89], [0.823, 7.883, 12.434], [3.042, 1.417, 15.357], [1.714, 2.435, 22.349], [1.448, 6.529, 18.659], [5.214, 7.683, 22.347], [4.168, 2.3, 13.837], [9.126, 10.484, 16.939], [10.466, 5.02, 21.241], [3.465, 6.387, 22.716], [1.719, 6.431, 20.758], [10.462, 8.831, 22.771], [3.464, 10.268, 21.246], [0.278, 9.516, 17.238], [6.964, 6.39, 22.715], [6.965, 8.832, 22.773], [8.715, 1.189, 20.763], [1.965, 1.486, 18.642], [1.716, 3.902, 20.954], [10.418, 3.175, 15.61], [3.466, 3.581, 22.771], [3.465, 5.02, 21.241], [8.713, 7.686, 22.343], [5.216, 2.436, 22.345], [3.467, 1.139, 22.716], [8.807, 1.059, 18.544], [1.71, 1.182, 20.766], [6.928, 5.226, 19.034], [1.262, 5.752, 16.773], [6.964, 10.274, 21.248], [9.385, 3.539, 14.081], [10.583, 10.263, 19.096], [5.274, 5.31, 17.026], [8.715, 2.436, 22.35], [4.325, 10.429, 15.284], [5.757, 2.898, 17.813], [6.969, 1.142, 22.723], [3.769, 1.672, 17.165], [1.361, 0.127, 11.114], [10.402, 3.807, 17.537], [6.252, 2.951, 12.561], [2.747, 7.09, 12.662], [1.474, 5.73, 11.497], [1.493, 9.811, 12.592], [9.808, 5.653, 14.546], [5.082, 4.893, 13.861], [8.466, 6.737, 18.808], [2.853, 5.95, 14.297], [7.302, 3.837, 14.996], [9.548, 6.813, 15.89], [2.778, 8.575, 14.151], [8.819, 5.412, 17.028]]}, "run_times": ["melt and quench of 2 cells with the learned potential PET-MAD, 64 runs (156 atoms): 2,168 to 6,032 s each on 4 vCPUs (AMD EPYC, Intel Xeon).", "r²SCAN relaxation, 128 runs (156 atoms): 76 to 901 s each on 16 vCPUs (AMD EPYC, Intel Xeon).", "HSE06 single point, 4 runs (156 atoms): 387 to 695 s each on 16 vCPUs (AMD EPYC)."]}